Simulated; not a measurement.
{"formula": "ScNiPdAl", "space_group": "F-43m", "property": "Bader charges", "method": {"name": "r²SCAN, with Bader's analysis of the density", "program": "our DFT code", "known_error": "In our tests on over 100 crystals, our DFT code's and VASP's mean charges of an element differed by 0.01 e in the median, and by about 0.3 e at most, in perchlorates, where our DFT code's match a calculation with all the electrons."}, "notes": ["A Bader charge is not an oxidation state: in a salt it's usually smaller, and in an alloy it also counts how the atoms share the space.", "Our own script averages the atoms' charges, and gives any maximum of the density on a bond between two like atoms of a non-metal or metalloid to those atoms.", "Electrons between the atoms, as in an electride, count as an atom's unless the density has a maximum there."], "values": {"mean_charges_e": {"Sc": 1.58, "Ni": -1.06, "Pd": -1.74, "Al": 1.22}, "mean_basin_volumes_Å3": {"Sc": 9.8, "Ni": 17.3, "Pd": 22.5, "Al": 9.7}}, "structure": {"cell": {"a": 6.19}, "sites": [["Sc", "4a", 0, 0, 0], ["Ni", "4c", 0.25, 0.25, 0.25], ["Pd", "4d", 0.75, 0.75, 0.75], ["Al", "4b", 0.5, 0.5, 0.5]], "relaxed_in": "r²SCAN", "starting_structure": "a calculated one from the Open Quantum Materials Database"}, "ground_state": {"method": "r²SCAN", "program": "our DFT code", "energy_above_hull_meV_per_atom": 30, "magnetic_order": "none"}, "run_times": {"this_property": ["Our DFT code, r²SCAN single point with Bader charges (4 atoms, 15×15×15 k-mesh): 12 s on 4 vCPUs (AMD EPYC)."]}}